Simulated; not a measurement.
{"formula": "Mn2ZnIn", "space_group": "P4/mmm", "property": "orbital make-up of the electronic states", "method": {"name": "r²SCAN, with Löwdin's projections of the states", "program": "our DFT code", "known_error": "In our tests on 61 crystals, our DFT code and VASP agreed within 0.05 eV on a centre and 1 point on a share nine times in ten, but another choice of orbitals often changes a share by 10 to 60% of itself, and typically moves a centre by 0.1 eV, or by 0.3 for an early metal's d and 0.7 for a metal's p."}, "notes": ["Our DFT code projects the states on free atoms' orbitals, made orthogonal by Löwdin's method, and our own script averages over energy, so counts and shares are approximate.", "A shell's centre is the mean energy of the middle 80% of its filled states, over all its element's atoms, and its marks are the means around their 10% and 90% points. Its count includes its share of the bonds, so a formally empty shell has one too.", "In our tests against measurement (in arXiv:1505.05245 and arXiv:2007.11150), r²SCAN put the d states of Zn and Cd 1.6 to 3.2 eV too high.", "Energies are from the Fermi level, and states are counted down to −12 eV, or −17 for Zn 3d, In 5s and In 5p. A shell may have gaps between its marks, so its centre is a mean and needn't be a level. Weight in a distant band can pull a mark far out, and the centre too.", "Densities of states are of both spins, and are converged to about 5%, except beside narrow peaks and in dips. Those at the Fermi level are averaged over about 0.1 eV, so beside a steep edge they take in its tail.", "The rest of the states lies in shells that aren't named, such as most elements' outer s, or in no orbital, as between the atoms. Most metals' empty p shells aren't projected on, so their neighbours' counts and shares take in part of that weight.", "These states are calculated without spin–orbit coupling, which would split In 5p.", "The remaining notes are on the crystal's structure and ground state.", "A non-collinear magnetic order, of which none was calculated, may be lower.", "r²SCAN can give a metal moments that are too large, or that the real one lacks, and can choose the wrong order.", "r²SCAN's large moments on Mn made several metals' volumes over 5% too large in our tests."], "structure": {"cell": {"a": 4.115, "c": 3.874}, "sites": [["Mn", "2e", 0, 0.5, 0.5], ["Zn", "1a", 0, 0, 0], ["In", "1c", 0.5, 0.5, 0]], "relaxed_in": "r²SCAN", "starting_structure": "a guess, made by putting other elements into a known structure and scaling its cell"}, "values": {"filled_shells": {"Mn 3d": {"electrons_per_atom": 5.6, "centre_eV": -3.17, "lower_mark_eV": -4.4, "upper_mark_eV": -1.2}, "Zn 3d": {"electrons_per_atom": 10.0, "centre_eV": -7.64, "lower_mark_eV": -7.9, "upper_mark_eV": -7.4}, "In 5s": {"electrons_per_atom": 1.4, "centre_eV": -6.42, "lower_mark_eV": -9.0, "upper_mark_eV": -2.0}, "In 5p": {"electrons_per_atom": 3.1, "centre_eV": -3.42, "lower_mark_eV": -7.1, "upper_mark_eV": -0.8}}, "states_at_the_fermi_level_per_eV_per_atom": 0.4, "mean_states_per_eV_per_atom_in_ranges_from_the_fermi_level": {"−1.5 to 0 eV": 0.49, "−0.3 to 0 eV": 0.34, "0 to 0.3 eV": 0.46, "0 to 1.5 eV": 0.68}, "shares_at_the_fermi_level_percent": {"Mn 3d": 56, "In 5p": 20, "In 5s": 3, "Zn 3d": 1, "the rest": 20}, "states_at_the_fermi_level_per_eV_per_atom_of_its_element": {"Mn 3d": 0.45, "Zn 3d": 0.009, "In 5s": 0.051, "In 5p": 0.32}}, "ground_state": {"method": "r²SCAN", "program": "our DFT code", "energy_above_hull_meV_per_atom": 31, "magnetic_order": "antiferromagnetic"}, "notes_on_the_results": {"notes": ["Within 1.5 eV of the Fermi level the density of states, per eV and atom and averaged over about 0.1 eV, is highest (1.62) at +1.00 eV. It stays above half of that from +0.83 to +1.18 eV. Within 1.5 eV of the Fermi level it is lowest (0.30) at +0.55 eV."]}, "run_times": {"this_property": ["Our DFT code, r²SCAN single point with density of states (16 atoms, 7×7×7 k-mesh, 12×12×12 k-mesh for the density of states, spin-polarised): 90 s on 16 vCPUs (AMD EPYC)."]}}